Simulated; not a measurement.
{"material": "amorphous Ta₀.₉Si₀.₁O₂.₄₅ on 4H-SiC", "family": "amorphous insulators on GaN and silicon carbide", "design": {"channel": "4H-SiC", "host": "Ta", "guest": "Si", "share": 0.1, "nitrogen": 0}, "what": "one periodic stack of amorphous Ta₀.₉Si₀.₁O₂.₄₅ and 4H-SiC(0001), with two interfaces", "formula": "Ta24C120H24O78Si123", "method": "Quenched from the melt with the learned potential PET-MAD, and partly relaxed in r²SCAN with the channel's inner planes held. The barriers use this stack's line-up, HSE06 edges for the channel, and dielectric-dependent PBE0 edges for the vibrating glass. The channel is two mirrored halves, whose backs are capped with hydrogen and face each other across a gap.", "check_against_measurements": {"summary": "Barriers for holes were compared with 18 photoemission values from three groups, mostly of simple oxides on GaN. A change of insulator within one group's values was 0.63 eV off, against 1.03 eV for predicting no change, but among the metal oxides alone it was hardly better than predicting no change. Barriers for electrons failed the same check (1.6 eV off, no better than no change), and oxynitrides, the interface's own dipole and the other properties are unchecked.", "properties": {"barrier for holes": {"bar": "missed, with an error in a change of 0.63 eV, where 0.5 was allowed and predicting no change gives 1.03", "least_change_taken_as_resolved": "0.65 eV"}}, "failed": {"barrier for electrons": "an error in a change of 1.63 eV, against a bar of 0.50 and 1.60 for predicting no change"}}, "known_limit": "Against 12 measured cases on GaN and SiC, ten of this method's conduction edges were within about 0.8 eV, as often high as low. MgO's was about 3 eV too low, and that of an oxide of Al and Ti 1.5 eV too high. So a change in the barrier for electrons between insulators was no better than predicting none.", "caveats": ["By our own rule, a cell is partly crystallised if its cations' strongest Bragg peak is over half a perfect crystal's. Glassy ones have 0.15 to 0.4 of it, and some lie between.", "The hybrid's gaps of these glasses can miss those of real films by about 2 eV either way. Silica's is 9.9 eV against a measured 8.9 (Afanas'ev and Stesmans, 2000), and MgO's barriers on GaN are 2.3 eV for holes and 0.1 for electrons, against a measured 1.2 and 2.8 (Supardan and colleagues, 2019)."], "quench_ps": 13.8, "partly_crystallised": false, "strongest_bragg_peak_of_the_cations": 0.265, "barriers_ev": {"electrons": 0.053, "holes": 2.599}, "r2scan_gap_at_one_k_point_ev": 1.825, "largest_force_left_ev_angstrom": 0.05, "structure_from_learned_potential": {"lattice_angstrom": [[9.228, 5.328, 0.0], [-9.228, 5.328, 0.0], [0.0, 0.0, 46.228]], "sites_fractional": [["Si", 0.0017, 0.508, 0.5937], ["Si", 0.1661, 0.8388, 0.5921], ["Si", 0.0039, 0.0039, 0.5933], ["Si", 0.1684, 0.3419, 0.5948], ["Si", 0.3385, 0.6794, 0.5937], ["Si", 0.3376, 0.1765, 0.592], ["Si", 0.5045, 0.5076, 0.5914], ["Si", 0.6675, 0.8384, 0.5921], ["Si", 0.505, 0.0077, 0.592], ["Si", 0.6664, 0.3381, 0.5915], ["Si", 0.8338, 0.6757, 0.5923], ["Si", 0.8348, 0.175, 0.5919], ["C", 0.169, 0.6722, 0.5796], ["C", 0.3358, 0.0061, 0.5797], ["C", 0.1681, 0.174, 0.5801], ["C", 0.3354, 0.5079, 0.5806], ["C", 0.5031, 0.8408, 0.5785], ["C", 0.5028, 0.3406, 0.5778], ["C", 0.6683, 0.6734, 0.578], ["C", 0.8364, 0.0063, 0.5802], ["C", 0.6684, 0.1731, 0.578], ["C", 0.8344, 0.5064, 0.5798], ["C", 0.0008, 0.8381, 0.5781], ["C", 0.0029, 0.3409, 0.5798], ["Si", 0.167, 0.6672, 0.5387], ["Si", 0.3336, 0.0009, 0.5385], ["Si", 0.1666, 0.1681, 0.5389], ["Si", 0.3332, 0.5013, 0.539], ["Si", 0.5003, 0.8343, 0.5381], ["Si", 0.5005, 0.3345, 0.5377], ["Si", 0.6669, 0.6677, 0.5379], ["Si", 0.8339, 0.0009, 0.5387], ["Si", 0.6667, 0.1675, 0.5378], ["Si", 0.8337, 0.5012, 0.5386], ["Si", 0.9999, 0.834, 0.5381], ["Si", 0.0008, 0.3348, 0.5387], ["C", 0.1667, 0.5, 0.5248], ["C", 0.3333, 0.8333, 0.5248], ["C", 0.1667, 1.0, 0.5248], ["C", 0.3333, 0.3333, 0.5248], ["C", 0.5, 0.6667, 0.5248], ["C", 0.5, 0.1667, 0.5248], ["C", 0.6667, 0.5, 0.5248], ["C", 0.8333, 0.8333, 0.5248], ["C", 0.6667, 1.0, 0.5248], ["C", 0.8333, 0.3333, 0.5248], ["C", 0.0, 0.6667, 0.5248], ["C", 0.0, 0.1667, 0.5248], ["Si", 0.1667, 0.5, 0.4839], ["Si", 0.3333, 0.8333, 0.4839], ["Si", 0.1667, 1.0, 0.4839], ["Si", 0.3333, 0.3333, 0.4839], ["Si", 0.5, 0.6667, 0.4839], ["Si", 0.5, 0.1667, 0.4839], ["Si", 0.6667, 0.5, 0.4839], ["Si", 0.8333, 0.8333, 0.4839], ["Si", 0.6667, 1.0, 0.4839], ["Si", 0.8333, 0.3333, 0.4839], ["Si", 0.0, 0.6667, 0.4839], ["Si", 0.0, 0.1667, 0.4839], ["C", 0.1667, 0.6667, 0.4702], ["C", 0.3333, 0.0, 0.4702], ["C", 0.1667, 0.1667, 0.4702], ["C", 0.3333, 0.5, 0.4702], ["C", 0.5, 0.8333, 0.4702], ["C", 0.5, 0.3333, 0.4702], ["C", 0.6667, 0.6667, 0.4702], ["C", 0.8333, 0.0, 0.4702], ["C", 0.6667, 0.1667, 0.4702], ["C", 0.8333, 0.5, 0.4702], ["C", 0.0, 0.8333, 0.4702], ["C", 0.0, 0.3333, 0.4702], ["Si", 0.1667, 0.6667, 0.4294], ["Si", 0.3333, 0.0, 0.4294], ["Si", 0.1667, 0.1667, 0.4294], ["Si", 0.3333, 0.5, 0.4294], ["Si", 0.5, 0.8333, 0.4294], ["Si", 0.5, 0.3333, 0.4294], ["Si", 0.6667, 0.6667, 0.4294], ["Si", 0.8333, 0.0, 0.4294], ["Si", 0.6667, 0.1667, 0.4294], ["Si", 0.8333, 0.5, 0.4294], ["Si", 0.0, 0.8333, 0.4294], ["Si", 0.0, 0.3333, 0.4294], ["C", 1.0, 0.5, 0.4159], ["C", 0.1667, 0.8333, 0.4159], ["C", 0.0, 0.0, 0.4159], ["C", 0.1667, 0.3333, 0.4159], ["C", 0.3333, 0.6667, 0.4159], ["C", 0.3333, 0.1667, 0.4159], ["C", 0.5, 0.5, 0.4159], ["C", 0.6667, 0.8333, 0.4159], ["C", 0.5, 1.0, 0.4159], ["C", 0.6667, 0.3333, 0.4159], ["C", 0.8333, 0.6667, 0.4159], ["C", 0.8333, 0.1667, 0.4159], ["Si", 1.0, 0.5, 0.3749], ["Si", 0.1667, 0.8333, 0.3749], ["Si", 0.0, 0.0, 0.3749], ["Si", 0.1667, 0.3333, 0.3749], ["Si", 0.3333, 0.6667, 0.3749], ["Si", 0.3333, 0.1667, 0.3749], ["Si", 0.5, 0.5, 0.3749], ["Si", 0.6667, 0.8333, 0.3749], ["Si", 0.5, 1.0, 0.3749], ["Si", 0.6667, 0.3333, 0.3749], ["Si", 0.8333, 0.6667, 0.3749], ["Si", 0.8333, 0.1667, 0.3749], ["C", 0.1667, 0.6667, 0.3613], ["C", 0.3333, 0.0, 0.3613], ["C", 0.1667, 0.1667, 0.3613], ["C", 0.3333, 0.5, 0.3613], ["C", 0.5, 0.8333, 0.3613], ["C", 0.5, 0.3333, 0.3613], ["C", 0.6667, 0.6667, 0.3613], ["C", 0.8333, 0.0, 0.3613], ["C", 0.6667, 0.1667, 0.3613], ["C", 0.8333, 0.5, 0.3613], ["C", 0.0, 0.8333, 0.3613], ["C", 0.0, 0.3333, 0.3613], ["H", 0.1667, 0.6667, 0.3381], ["H", 0.3333, 0.0, 0.3381], ["H", 0.1667, 0.1667, 0.3381], ["H", 0.3333, 0.5, 0.3381], ["H", 0.5, 0.8333, 0.3381], ["H", 0.5, 0.3333, 0.3381], ["H", 0.6667, 0.6667, 0.3381], ["H", 0.8333, 0.0, 0.3381], ["H", 0.6667, 0.1667, 0.3381], ["H", 0.8333, 0.5, 0.3381], ["H", 0.0, 0.8333, 0.3381], ["H", 0.0, 0.3333, 0.3381], ["Si", 0.9982, 0.4996, 0.0012], ["Si", 0.1656, 0.8322, 0.0003], ["Si", 0.9973, 0.0029, 0.0008], ["Si", 0.1662, 0.3383, 0.9987], ["Si", 0.3327, 0.6663, 0.9993], ["Si", 0.3284, 0.165, 0.9983], ["Si", 0.5079, 0.5023, 0.998], ["Si", 0.6717, 0.8352, 0.0008], ["Si", 0.5, 0.0006, 0.0002], ["Si", 0.6668, 0.3284, 0.9977], ["Si", 0.8337, 0.6663, 0.0007], ["Si", 0.831, 0.1649, 0.0004], ["C", 0.167, 0.6674, 0.014], ["C", 0.332, 0.0002, 0.0131], ["C", 0.1657, 0.1702, 0.0127], ["C", 0.3372, 0.501, 0.0122], ["C", 0.5001, 0.8324, 0.0125], ["C", 0.4993, 0.3309, 0.0115], ["C", 0.668, 0.667, 0.0141], ["C", 0.8339, 0.0017, 0.0149], ["C", 0.6657, 0.1658, 0.0141], ["C", 0.8308, 0.4976, 0.0133], ["C", 0.0003, 0.8353, 0.0135], ["C", 0.9992, 0.3329, 0.0138], ["Si", 0.1669, 0.667, 0.0546], ["Si", 0.3333, 0.0005, 0.0541], ["Si", 0.1667, 0.168, 0.054], ["Si", 0.3344, 0.5001, 0.0537], ["Si", 0.4998, 0.8329, 0.054], ["Si", 0.4998, 0.3327, 0.0533], ["Si", 0.6665, 0.6664, 0.0545], ["Si", 0.8336, 0.0004, 0.055], ["Si", 0.6665, 0.167, 0.0544], ["Si", 0.8323, 0.4989, 0.0542], ["Si", 1.0, 0.8337, 0.0545], ["Si", 0.9999, 0.3329, 0.0544], ["C", 0.1667, 0.5, 0.068], ["C", 0.3333, 0.8333, 0.068], ["C", 0.1667, 1.0, 0.068], ["C", 0.3333, 0.3333, 0.068], ["C", 0.5, 0.6667, 0.068], ["C", 0.5, 0.1667, 0.068], ["C", 0.6667, 0.5, 0.068], ["C", 0.8333, 0.8333, 0.068], ["C", 0.6667, 1.0, 0.068], ["C", 0.8333, 0.3333, 0.068], ["C", 0.0, 0.6667, 0.068], ["C", 0.0, 0.1667, 0.068], ["Si", 0.1667, 0.5, 0.1089], ["Si", 0.3333, 0.8333, 0.1089], ["Si", 0.1667, 1.0, 0.1089], ["Si", 0.3333, 0.3333, 0.1089], ["Si", 0.5, 0.6667, 0.1089], ["Si", 0.5, 0.1667, 0.1089], ["Si", 0.6667, 0.5, 0.1089], ["Si", 0.8333, 0.8333, 0.1089], ["Si", 0.6667, 1.0, 0.1089], ["Si", 0.8333, 0.3333, 0.1089], ["Si", 0.0, 0.6667, 0.1089], ["Si", 0.0, 0.1667, 0.1089], ["C", 0.1667, 0.6667, 0.1226], ["C", 0.3333, 0.0, 0.1226], ["C", 0.1667, 0.1667, 0.1226], ["C", 0.3333, 0.5, 0.1226], ["C", 0.5, 0.8333, 0.1226], ["C", 0.5, 0.3333, 0.1226], ["C", 0.6667, 0.6667, 0.1226], ["C", 0.8333, 0.0, 0.1226], ["C", 0.6667, 0.1667, 0.1226], ["C", 0.8333, 0.5, 0.1226], ["C", 0.0, 0.8333, 0.1226], ["C", 0.0, 0.3333, 0.1226], ["Si", 0.1667, 0.6667, 0.1634], ["Si", 0.3333, 0.0, 0.1634], ["Si", 0.1667, 0.1667, 0.1634], ["Si", 0.3333, 0.5, 0.1634], ["Si", 0.5, 0.8333, 0.1634], ["Si", 0.5, 0.3333, 0.1634], ["Si", 0.6667, 0.6667, 0.1634], ["Si", 0.8333, 0.0, 0.1634], ["Si", 0.6667, 0.1667, 0.1634], ["Si", 0.8333, 0.5, 0.1634], ["Si", 0.0, 0.8333, 0.1634], ["Si", 0.0, 0.3333, 0.1634], ["C", 1.0, 0.5, 0.1769], ["C", 0.1667, 0.8333, 0.1769], ["C", 0.0, 0.0, 0.1769], ["C", 0.1667, 0.3333, 0.1769], ["C", 0.3333, 0.6667, 0.1769], ["C", 0.3333, 0.1667, 0.1769], ["C", 0.5, 0.5, 0.1769], ["C", 0.6667, 0.8333, 0.1769], ["C", 0.5, 1.0, 0.1769], ["C", 0.6667, 0.3333, 0.1769], ["C", 0.8333, 0.6667, 0.1769], ["C", 0.8333, 0.1667, 0.1769], ["Si", 1.0, 0.5, 0.2179], ["Si", 0.1667, 0.8333, 0.2179], ["Si", 0.0, 0.0, 0.2179], ["Si", 0.1667, 0.3333, 0.2179], ["Si", 0.3333, 0.6667, 0.2179], ["Si", 0.3333, 0.1667, 0.2179], ["Si", 0.5, 0.5, 0.2179], ["Si", 0.6667, 0.8333, 0.2179], ["Si", 0.5, 1.0, 0.2179], ["Si", 0.6667, 0.3333, 0.2179], ["Si", 0.8333, 0.6667, 0.2179], ["Si", 0.8333, 0.1667, 0.2179], ["C", 0.1667, 0.6667, 0.2315], ["C", 0.3333, 0.0, 0.2315], ["C", 0.1667, 0.1667, 0.2315], ["C", 0.3333, 0.5, 0.2315], ["C", 0.5, 0.8333, 0.2315], ["C", 0.5, 0.3333, 0.2315], ["C", 0.6667, 0.6667, 0.2315], ["C", 0.8333, 0.0, 0.2315], ["C", 0.6667, 0.1667, 0.2315], ["C", 0.8333, 0.5, 0.2315], ["C", 0.0, 0.8333, 0.2315], ["C", 0.0, 0.3333, 0.2315], ["H", 0.1667, 0.6667, 0.2547], ["H", 0.3333, 0.0, 0.2547], ["H", 0.1667, 0.1667, 0.2547], ["H", 0.3333, 0.5, 0.2547], ["H", 0.5, 0.8333, 0.2547], ["H", 0.5, 0.3333, 0.2547], ["H", 0.6667, 0.6667, 0.2547], ["H", 0.8333, 0.0, 0.2547], ["H", 0.6667, 0.1667, 0.2547], ["H", 0.8333, 0.5, 0.2547], ["H", 0.0, 0.8333, 0.2547], ["H", 0.0, 0.3333, 0.2547], ["O", 0.1627, 0.3664, 0.9632], ["O", 0.8332, 0.7118, 0.847], ["Ta", 0.0719, 0.2001, 0.8776], ["O", 0.9993, 0.6815, 0.6721], ["O", 0.1063, 0.8647, 0.8298], ["O", 0.9947, 0.0068, 0.9647], ["O", 0.5063, 0.0079, 0.9649], ["O", 0.0147, 0.5042, 0.9661], ["Ta", 0.8209, 0.9292, 0.9328], ["O", 0.338, 0.3413, 0.6734], ["O", 0.0167, 0.2085, 0.6815], ["O", 0.3556, 0.0938, 0.8114], ["O", 0.1959, 0.215, 0.8409], ["O", 0.6561, 0.0299, 0.6737], ["O", 0.9391, 0.0229, 0.8529], ["O", 0.6414, 0.519, 0.6735], ["O", 0.5257, 0.0156, 0.6275], ["O", 0.2519, 0.2689, 0.8969], ["O", 0.2571, 0.4474, 0.7152], ["O", 0.5531, 0.4207, 0.9096], ["O", 0.7002, 0.8473, 0.9664], ["O", 0.7084, 0.7302, 0.9175], ["O", 0.6722, 0.3141, 0.9625], ["O", 0.3192, 0.7666, 0.8246], ["Ta", 0.371, 0.3771, 0.7447], ["O", 0.1267, 0.5248, 0.6786], ["O", 0.0134, 0.5473, 0.7339], ["O", 0.1594, 0.2061, 0.7446], ["O", 0.6833, 0.9857, 0.92], ["O", 0.5236, 0.7167, 0.7893], ["Ta", 0.4907, 0.3461, 0.6546], ["O", 0.4948, 0.0333, 0.726], ["O", 0.6207, 0.8811, 0.7461], ["Ta", 0.6568, 0.1316, 0.9386], ["O", 0.8443, 0.3775, 0.6731], ["O", 0.8557, 0.8314, 0.675], ["O", 0.3498, 0.4777, 0.8241], ["O", 0.1286, 0.5232, 0.9176], ["O", 0.8287, 0.6942, 0.6274], ["Si", 0.4795, 0.9011, 0.7457], ["O", 0.4135, 0.2567, 0.7209], ["O", 0.296, 0.144, 0.9631], ["O", 0.4086, 0.9145, 0.7756], ["O", 0.8529, 0.5466, 0.914], ["O", 0.0508, 0.0362, 0.7948], ["Ta", 0.9756, 0.6362, 0.7667], ["O", 0.792, 0.8065, 0.7978], ["Ta", 0.6853, 0.6998, 0.6573], ["O", 0.8801, 0.9146, 0.7435], ["O", 0.0133, 0.9918, 0.6282], ["O", 0.5904, 0.4381, 0.8247], ["O", 0.4424, 0.2381, 0.8596], ["O", 0.3068, 0.6498, 0.9638], ["Si", 0.991, 0.5313, 0.6638], ["O", 0.5242, 0.5119, 0.6268], ["O", 0.3623, 0.895, 0.6796], ["O", 0.0005, 0.5163, 0.6287], ["O", 0.3483, 0.7492, 0.7302], ["Ta", 0.2702, 0.8968, 0.8053], ["O", 0.8261, 0.6583, 0.7543], ["O", 0.8326, 0.6604, 0.9656], ["O", 0.1076, 0.8369, 0.7746], ["O", 0.1671, 0.3562, 0.63], ["O", 0.1692, 0.6247, 0.7787], ["Ta", 0.0722, 0.0151, 0.755], ["O", 0.16, 0.8357, 0.9643], ["Ta", 0.3733, 0.2875, 0.8239], ["O", 0.3564, 0.7147, 0.6286], ["O", 0.3869, 0.3164, 0.7814], ["Ta", 0.6912, 0.7564, 0.7617], ["Ta", 0.6972, 0.5666, 0.9342], ["O", 0.9751, 0.8819, 0.9196], ["Ta", 0.0404, 0.8697, 0.6562], ["O", 0.0297, 0.3459, 0.8722], ["Si", 0.1578, 0.5106, 0.9515], ["Ta", 0.3593, 0.0639, 0.7044], ["Ta", 0.7034, 0.2032, 0.6556], ["Ta", 0.4152, 0.2304, 0.8986], ["O", 0.5418, 0.1599, 0.9112], ["O", 0.8486, 0.4453, 0.8609], ["O", 0.1525, 0.8406, 0.6269], ["Ta", 0.9413, 0.4446, 0.8987], ["O", 0.548, 0.57, 0.745], ["O", 0.6567, 0.8262, 0.6275], ["O", 0.6534, 0.3253, 0.6272], ["O", 0.2065, 0.984, 0.731], ["O", 0.2795, 0.4876, 0.7672], ["Ta", 0.2022, 0.5648, 0.7381], ["Ta", 0.17, 0.3675, 0.6723], ["O", 0.817, 0.1502, 0.9654], ["O", 0.8843, 0.535, 0.801], ["Ta", 0.7819, 0.5291, 0.835], ["O", 0.2632, 0.0306, 0.9089], ["O", 0.8229, 0.1903, 0.6268], ["Ta", 0.9487, 0.9015, 0.8262], ["O", 0.3602, 0.2066, 0.6264], ["O", 0.8287, 0.2776, 0.9157], ["O", 0.5412, 0.5134, 0.9632], ["Ta", 0.4816, 0.8564, 0.6579], ["O", 0.5368, 0.7266, 0.6756], ["Ta", 0.1449, 0.9729, 0.9411], ["O", 0.1963, 0.0117, 0.6765], ["O", 0.9578, 0.1038, 0.9094], ["O", 0.5232, 0.2007, 0.6739], ["Ta", 0.34, 0.6172, 0.8029]]}, "structure_after_r2scan": {"lattice_angstrom": [[9.228, 5.328, 0.0], [-9.228, 5.328, 0.0], [0.0, 0.0, 46.228]], "sites_fractional": [["Si", 0.0011, 0.5022, 0.5937], ["Si", 0.1649, 0.8329, 0.592], ["Si", 0.0028, 0.9985, 0.5936], ["Si", 0.1672, 0.3358, 0.5943], ["Si", 0.3365, 0.6728, 0.5932], ["Si", 0.3358, 0.1706, 0.5919], ["Si", 0.5033, 0.5017, 0.5917], ["Si", 0.6661, 0.833, 0.5924], ["Si", 0.5039, 0.0023, 0.592], ["Si", 0.6652, 0.3324, 0.5917], ["Si", 0.8333, 0.6703, 0.5921], ["Si", 0.8343, 0.1698, 0.5919], ["C", 0.1675, 0.667, 0.5796], ["C", 0.3347, 0.0011, 0.5799], ["C", 0.1668, 0.1686, 0.5801], ["C", 0.3348, 0.5027, 0.5806], ["C", 0.502, 0.8358, 0.5786], ["C", 0.5018, 0.3356, 0.578], ["C", 0.6672, 0.6684, 0.5784], ["C", 0.8353, 0.0013, 0.5805], ["C", 0.6678, 0.1684, 0.5782], ["C", 0.8337, 0.5014, 0.5802], ["C", 0.0, 0.8337, 0.5782], ["C", 0.002, 0.3362, 0.5797], ["Si", 0.1667, 0.6663, 0.5386], ["Si", 0.3335, 0.0, 0.5385], ["Si", 0.1662, 0.167, 0.5388], ["Si", 0.3333, 0.5004, 0.5389], ["Si", 0.5002, 0.8336, 0.5381], ["Si", 0.5004, 0.3338, 0.5378], ["Si", 0.6667, 0.667, 0.538], ["Si", 0.8338, 1.0, 0.5388], ["Si", 0.6666, 0.1668, 0.5379], ["Si", 0.8335, 0.5003, 0.5387], ["Si", 0.9998, 0.8333, 0.538], ["Si", 0.0007, 0.334, 0.5387], ["C", 0.1667, 0.5, 0.5248], ["C", 0.3333, 0.8333, 0.5248], ["C", 0.1667, 1.0, 0.5248], ["C", 0.3333, 0.3333, 0.5248], ["C", 0.5, 0.6667, 0.5248], ["C", 0.5, 0.1667, 0.5248], ["C", 0.6667, 0.5, 0.5248], ["C", 0.8333, 0.8333, 0.5248], ["C", 0.6667, 1.0, 0.5248], ["C", 0.8333, 0.3333, 0.5248], ["C", 0.0, 0.6667, 0.5248], ["C", 0.0, 0.1667, 0.5248], ["Si", 0.1667, 0.5, 0.4839], ["Si", 0.3333, 0.8333, 0.4839], ["Si", 0.1667, 1.0, 0.4839], ["Si", 0.3333, 0.3333, 0.4839], ["Si", 0.5, 0.6667, 0.4839], ["Si", 0.5, 0.1667, 0.4839], ["Si", 0.6667, 0.5, 0.4839], ["Si", 0.8333, 0.8333, 0.4839], ["Si", 0.6667, 1.0, 0.4839], ["Si", 0.8333, 0.3333, 0.4839], ["Si", 0.0, 0.6667, 0.4839], ["Si", 0.0, 0.1667, 0.4839], ["C", 0.1667, 0.6667, 0.4702], ["C", 0.3333, 0.0, 0.4702], ["C", 0.1667, 0.1667, 0.4702], ["C", 0.3333, 0.5, 0.4702], ["C", 0.5, 0.8333, 0.4702], ["C", 0.5, 0.3333, 0.4702], ["C", 0.6667, 0.6667, 0.4702], ["C", 0.8333, 0.0, 0.4702], ["C", 0.6667, 0.1667, 0.4702], ["C", 0.8333, 0.5, 0.4702], ["C", 0.0, 0.8333, 0.4702], ["C", 0.0, 0.3333, 0.4702], ["Si", 0.1667, 0.6667, 0.4294], ["Si", 0.3333, 0.0, 0.4294], ["Si", 0.1667, 0.1667, 0.4294], ["Si", 0.3333, 0.5, 0.4294], ["Si", 0.5, 0.8333, 0.4294], ["Si", 0.5, 0.3333, 0.4294], ["Si", 0.6667, 0.6667, 0.4294], ["Si", 0.8333, 0.0, 0.4294], ["Si", 0.6667, 0.1667, 0.4294], ["Si", 0.8333, 0.5, 0.4294], ["Si", 0.0, 0.8333, 0.4294], ["Si", 0.0, 0.3333, 0.4294], ["C", 1.0, 0.5, 0.4159], ["C", 0.1667, 0.8333, 0.4159], ["C", 0.0, 0.0, 0.4159], ["C", 0.1667, 0.3333, 0.4159], ["C", 0.3333, 0.6667, 0.4159], ["C", 0.3333, 0.1667, 0.4159], ["C", 0.5, 0.5, 0.4159], ["C", 0.6667, 0.8333, 0.4159], ["C", 0.5, 1.0, 0.4159], ["C", 0.6667, 0.3333, 0.4159], ["C", 0.8333, 0.6667, 0.4159], ["C", 0.8333, 0.1667, 0.4159], ["Si", 1.0, 0.5, 0.3749], ["Si", 0.1667, 0.8333, 0.3749], ["Si", 0.0, 0.0, 0.3749], ["Si", 0.1667, 0.3333, 0.3749], ["Si", 0.3333, 0.6667, 0.3749], ["Si", 0.3333, 0.1667, 0.3749], ["Si", 0.5, 0.5, 0.3749], ["Si", 0.6667, 0.8333, 0.3749], ["Si", 0.5, 1.0, 0.3749], ["Si", 0.6667, 0.3333, 0.3749], ["Si", 0.8333, 0.6667, 0.3749], ["Si", 0.8333, 0.1667, 0.3749], ["C", 0.1667, 0.6667, 0.3613], ["C", 0.3333, 0.0, 0.3613], ["C", 0.1667, 0.1667, 0.3613], ["C", 0.3333, 0.5, 0.3613], ["C", 0.5, 0.8333, 0.3613], ["C", 0.5, 0.3333, 0.3613], ["C", 0.6667, 0.6667, 0.3613], ["C", 0.8333, 0.0, 0.3613], ["C", 0.6667, 0.1667, 0.3613], ["C", 0.8333, 0.5, 0.3613], ["C", 0.0, 0.8333, 0.3613], ["C", 0.0, 0.3333, 0.3613], ["H", 0.1667, 0.6667, 0.3381], ["H", 0.3333, 0.0, 0.3381], ["H", 0.1667, 0.1667, 0.3381], ["H", 0.3333, 0.5, 0.3381], ["H", 0.5, 0.8333, 0.3381], ["H", 0.5, 0.3333, 0.3381], ["H", 0.6667, 0.6667, 0.3381], ["H", 0.8333, 0.0, 0.3381], ["H", 0.6667, 0.1667, 0.3381], ["H", 0.8333, 0.5, 0.3381], ["H", 0.0, 0.8333, 0.3381], ["H", 0.0, 0.3333, 0.3381], ["Si", 0.9975, 0.4975, 0.0016], ["Si", 0.1646, 0.8286, 0.0018], ["Si", 0.9957, 0.998, 0.0002], ["Si", 0.164, 0.3345, 0.9992], ["Si", 0.3302, 0.6631, 0.9995], ["Si", 0.3271, 0.1615, 0.9987], ["Si", 0.503, 0.4987, 0.9993], ["Si", 0.6698, 0.8306, 0.0009], ["Si", 0.4993, 0.999, 0.0], ["Si", 0.6655, 0.3329, 0.9993], ["Si", 0.832, 0.6645, 0.0008], ["Si", 0.8281, 0.1628, 0.0008], ["C", 0.1659, 0.6644, 0.0146], ["C", 0.3319, 0.998, 0.0133], ["C", 0.1636, 0.1666, 0.0124], ["C", 0.3344, 0.4985, 0.0127], ["C", 0.4991, 0.8305, 0.0122], ["C", 0.4959, 0.3283, 0.0125], ["C", 0.6659, 0.664, 0.0145], ["C", 0.8326, 0.9992, 0.0143], ["C", 0.6639, 0.1664, 0.0137], ["C", 0.8317, 0.498, 0.0139], ["C", 0.9988, 0.8325, 0.0138], ["C", 0.9967, 0.3297, 0.0139], ["Si", 0.1668, 0.6664, 0.0549], ["Si", 0.3335, 0.0001, 0.0543], ["Si", 0.1661, 0.1671, 0.0539], ["Si", 0.3339, 0.4997, 0.0539], ["Si", 0.4995, 0.8323, 0.0539], ["Si", 0.4989, 0.3319, 0.0538], ["Si", 0.6663, 0.6659, 0.0547], ["Si", 0.8337, 1.0, 0.0547], ["Si", 0.6661, 0.1671, 0.0544], ["Si", 0.8328, 0.4994, 0.0545], ["Si", 0.9993, 0.8331, 0.0546], ["Si", 0.9992, 0.3322, 0.0545], ["C", 0.1667, 0.5, 0.068], ["C", 0.3333, 0.8333, 0.068], ["C", 0.1667, 1.0, 0.068], ["C", 0.3333, 0.3333, 0.068], ["C", 0.5, 0.6667, 0.068], ["C", 0.5, 0.1667, 0.068], ["C", 0.6667, 0.5, 0.068], ["C", 0.8333, 0.8333, 0.068], ["C", 0.6667, 1.0, 0.068], ["C", 0.8333, 0.3333, 0.068], ["C", 0.0, 0.6667, 0.068], ["C", 0.0, 0.1667, 0.068], ["Si", 0.1667, 0.5, 0.1089], ["Si", 0.3333, 0.8333, 0.1089], ["Si", 0.1667, 1.0, 0.1089], ["Si", 0.3333, 0.3333, 0.1089], ["Si", 0.5, 0.6667, 0.1089], ["Si", 0.5, 0.1667, 0.1089], ["Si", 0.6667, 0.5, 0.1089], ["Si", 0.8333, 0.8333, 0.1089], ["Si", 0.6667, 1.0, 0.1089], ["Si", 0.8333, 0.3333, 0.1089], ["Si", 0.0, 0.6667, 0.1089], ["Si", 0.0, 0.1667, 0.1089], ["C", 0.1667, 0.6667, 0.1226], ["C", 0.3333, 0.0, 0.1226], ["C", 0.1667, 0.1667, 0.1226], ["C", 0.3333, 0.5, 0.1226], ["C", 0.5, 0.8333, 0.1226], ["C", 0.5, 0.3333, 0.1226], ["C", 0.6667, 0.6667, 0.1226], ["C", 0.8333, 0.0, 0.1226], ["C", 0.6667, 0.1667, 0.1226], ["C", 0.8333, 0.5, 0.1226], ["C", 0.0, 0.8333, 0.1226], ["C", 0.0, 0.3333, 0.1226], ["Si", 0.1667, 0.6667, 0.1634], ["Si", 0.3333, 0.0, 0.1634], ["Si", 0.1667, 0.1667, 0.1634], ["Si", 0.3333, 0.5, 0.1634], ["Si", 0.5, 0.8333, 0.1634], ["Si", 0.5, 0.3333, 0.1634], ["Si", 0.6667, 0.6667, 0.1634], ["Si", 0.8333, 0.0, 0.1634], ["Si", 0.6667, 0.1667, 0.1634], ["Si", 0.8333, 0.5, 0.1634], ["Si", 0.0, 0.8333, 0.1634], ["Si", 0.0, 0.3333, 0.1634], ["C", 1.0, 0.5, 0.1769], ["C", 0.1667, 0.8333, 0.1769], ["C", 0.0, 0.0, 0.1769], ["C", 0.1667, 0.3333, 0.1769], ["C", 0.3333, 0.6667, 0.1769], ["C", 0.3333, 0.1667, 0.1769], ["C", 0.5, 0.5, 0.1769], ["C", 0.6667, 0.8333, 0.1769], ["C", 0.5, 1.0, 0.1769], ["C", 0.6667, 0.3333, 0.1769], ["C", 0.8333, 0.6667, 0.1769], ["C", 0.8333, 0.1667, 0.1769], ["Si", 1.0, 0.5, 0.2179], ["Si", 0.1667, 0.8333, 0.2179], ["Si", 0.0, 0.0, 0.2179], ["Si", 0.1667, 0.3333, 0.2179], ["Si", 0.3333, 0.6667, 0.2179], ["Si", 0.3333, 0.1667, 0.2179], ["Si", 0.5, 0.5, 0.2179], ["Si", 0.6667, 0.8333, 0.2179], ["Si", 0.5, 1.0, 0.2179], ["Si", 0.6667, 0.3333, 0.2179], ["Si", 0.8333, 0.6667, 0.2179], ["Si", 0.8333, 0.1667, 0.2179], ["C", 0.1667, 0.6667, 0.2315], ["C", 0.3333, 0.0, 0.2315], ["C", 0.1667, 0.1667, 0.2315], ["C", 0.3333, 0.5, 0.2315], ["C", 0.5, 0.8333, 0.2315], ["C", 0.5, 0.3333, 0.2315], ["C", 0.6667, 0.6667, 0.2315], ["C", 0.8333, 0.0, 0.2315], ["C", 0.6667, 0.1667, 0.2315], ["C", 0.8333, 0.5, 0.2315], ["C", 0.0, 0.8333, 0.2315], ["C", 0.0, 0.3333, 0.2315], ["H", 0.1667, 0.6667, 0.2547], ["H", 0.3333, 0.0, 0.2547], ["H", 0.1667, 0.1667, 0.2547], ["H", 0.3333, 0.5, 0.2547], ["H", 0.5, 0.8333, 0.2547], ["H", 0.5, 0.3333, 0.2547], ["H", 0.6667, 0.6667, 0.2547], ["H", 0.8333, 0.0, 0.2547], ["H", 0.6667, 0.1667, 0.2547], ["H", 0.8333, 0.5, 0.2547], ["H", 0.0, 0.8333, 0.2547], ["H", 0.0, 0.3333, 0.2547], ["O", 0.1592, 0.3588, 0.9637], ["O", 0.8133, 0.654, 0.8419], ["Ta", 0.055, 0.1458, 0.8774], ["O", 0.996, 0.6638, 0.6724], ["O", 0.0872, 0.8125, 0.8289], ["O", 0.9917, 0.9876, 0.964], ["O", 0.5081, 0.0041, 0.9646], ["O", 0.0139, 0.4992, 0.9665], ["Ta", 0.8129, 0.8688, 0.9323], ["O", 0.3331, 0.3194, 0.674], ["O", 0.0091, 0.1822, 0.68], ["O", 0.3363, 0.038, 0.8118], ["O", 0.1814, 0.1607, 0.8417], ["O", 0.6537, 0.0151, 0.6738], ["O", 0.9219, 0.9698, 0.8515], ["O", 0.6361, 0.503, 0.6742], ["O", 0.5257, 0.0068, 0.6277], ["O", 0.223, 0.1917, 0.8996], ["O", 0.2404, 0.4049, 0.7154], ["O", 0.527, 0.3783, 0.9128], ["O", 0.6968, 0.8333, 0.9664], ["O", 0.7037, 0.6813, 0.9178], ["O", 0.6728, 0.3482, 0.9637], ["O", 0.2926, 0.7098, 0.8243], ["Ta", 0.349, 0.3308, 0.7443], ["O", 0.1185, 0.4996, 0.6798], ["O", 0.9903, 0.4953, 0.7334], ["O", 0.1374, 0.1571, 0.7431], ["O", 0.6663, 0.9307, 0.9192], ["O", 0.5007, 0.6641, 0.7889], ["Ta", 0.4872, 0.3288, 0.6547], ["O", 0.4829, 0.9959, 0.7264], ["O", 0.6028, 0.8375, 0.7461], ["Ta", 0.658, 0.0812, 0.9358], ["O", 0.8381, 0.3613, 0.6732], ["O", 0.8482, 0.8117, 0.6756], ["O", 0.3311, 0.423, 0.8233], ["O", 0.1222, 0.5028, 0.9174], ["O", 0.8286, 0.6853, 0.6276], ["Si", 0.4621, 0.8581, 0.7449], ["O", 0.4, 0.2173, 0.7212], ["O", 0.2966, 0.1344, 0.9634], ["O", 0.3918, 0.8662, 0.7753], ["O", 0.8375, 0.4969, 0.9153], ["O", 0.0397, 0.9874, 0.7931], ["Ta", 0.95, 0.5807, 0.7659], ["O", 0.7697, 0.7747, 0.7969], ["Ta", 0.6794, 0.6812, 0.6569], ["O", 0.862, 0.8608, 0.7425], ["O", 0.0107, 0.981, 0.6286], ["O", 0.5738, 0.3741, 0.8217], ["O", 0.4305, 0.2004, 0.8601], ["O", 0.3021, 0.6423, 0.964], ["Si", 0.9873, 0.5132, 0.6639], ["O", 0.5229, 0.5013, 0.6274], ["O", 0.3586, 0.8721, 0.6788], ["O", 0.0007, 0.5036, 0.629], ["O", 0.3313, 0.7074, 0.7293], ["Ta", 0.2472, 0.8385, 0.8041], ["O", 0.7967, 0.6035, 0.7569], ["O", 0.8261, 0.6573, 0.9655], ["O", 0.0813, 0.7815, 0.7738], ["O", 0.1658, 0.3433, 0.6297], ["O", 0.1527, 0.5828, 0.7774], ["Ta", 0.0558, 0.9665, 0.7531], ["O", 0.1599, 0.8253, 0.9659], ["Ta", 0.3555, 0.2291, 0.8232], ["O", 0.3523, 0.7011, 0.6284], ["O", 0.3612, 0.2633, 0.7806], ["Ta", 0.6707, 0.711, 0.7611], ["Ta", 0.6812, 0.5084, 0.9389], ["O", 0.9833, 0.85, 0.9202], ["Ta", 0.031, 0.8502, 0.6555], ["O", 0.0274, 0.3015, 0.8737], ["Si", 0.1545, 0.502, 0.9516], ["Ta", 0.3507, 0.0294, 0.7037], ["Ta", 0.6985, 0.1864, 0.6553], ["Ta", 0.4114, 0.1883, 0.8996], ["O", 0.5542, 0.1372, 0.9101], ["O", 0.8334, 0.3979, 0.8612], ["O", 0.1487, 0.8271, 0.627], ["Ta", 0.9342, 0.4084, 0.8986], ["O", 0.5244, 0.5225, 0.7451], ["O", 0.6519, 0.8162, 0.628], ["O", 0.6493, 0.3142, 0.6277], ["O", 0.2004, 0.9423, 0.7315], ["O", 0.2524, 0.4366, 0.7669], ["Ta", 0.1832, 0.5229, 0.7371], ["Ta", 0.1625, 0.3424, 0.6716], ["O", 0.8055, 0.1449, 0.9659], ["O", 0.8731, 0.4722, 0.8001], ["Ta", 0.7643, 0.4685, 0.8329], ["O", 0.279, 0.9877, 0.9118], ["O", 0.8229, 0.181, 0.627], ["Ta", 0.931, 0.8519, 0.8243], ["O", 0.3552, 0.1941, 0.6266], ["O", 0.831, 0.2394, 0.9159], ["O", 0.5306, 0.5024, 0.9644], ["Ta", 0.4829, 0.8401, 0.6567], ["O", 0.5318, 0.709, 0.6756], ["Ta", 0.1517, 0.9594, 0.9417], ["O", 0.1859, 0.9855, 0.6776], ["O", 0.9259, 0.042, 0.9066], ["O", 0.5162, 0.181, 0.6743], ["Ta", 0.3183, 0.5616, 0.8026]]}, "definitions": "The barrier for holes is the channel's valence edge less the insulator's, and that for electrons is the insulator's conduction edge less the channel's. By our own rule, the glass's valence edge passes over one filled level for every 20 anions, which in oxides usually puts it 0.2 to 0.7 eV under the highest, and with nitrogen can put it further. Its conduction edge passes over up to as many empty levels that are spread over fewer than ten atoms.", "run_times": ["r²SCAN and HSE06 on the channel's crystal (8 atoms): 8 s on 16 vCPUs (Intel Xeon).", "melt, quench and vibrations of the glass with PET-MAD, 6 runs (100 atoms): 1,555 to 1,980 s each on 4 vCPUs (AMD EPYC).", "r²SCAN relaxation of the glass in the DFT code, 6 runs (100 atoms): 198 to 371 s each on 16 vCPUs (AMD EPYC, Intel Xeon).", "levels of the glass in the DFT code, once with HSE06 and twice with dielectric-dependent PBE0, 6 runs (100 atoms): 230 to 503 s each on 16 vCPUs (AMD EPYC, Intel Xeon).", "melt and quench of the insulator on the channel with PET-MAD, 10 runs (273 atoms): 655 to 1,589 s each on 16 vCPUs (AMD EPYC, Intel Xeon).", "r²SCAN relaxation of the stack in the DFT code, 10 runs (369 atoms): 170 to 363 s each on 16 vCPUs (AMD EPYC, Intel Xeon)."]}